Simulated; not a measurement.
{"formula": "Co2Mn3Fe(PO4)6", "space_group": "P1", "property": "electric field gradients and quadrupole couplings", "method": {"name": "r²SCAN+U (U = 2.3 eV on Co, 1.7 eV on Mn and 2.5 eV on Fe)", "program": "dft", "known_error": "In our tests on 74 crystals, none a known magnet or with a U, 83 quadrupole couplings lay typically 10% from the measured ones, but small ones can be far off, and in four salts with nearly degenerate d orbitals Fe's Mössbauer splittings were mostly 1.6 to 3 times too large."}, "notes": ["The gradients are for atoms at rest. Vzz is the tensor's principal value of largest size. A coupling is the size of eQVzz/h, for the isotope's tabulated quadrupole moment Q (Stone, IAEA, INDC(NDS)-0833, 2021). A site's number counts its element's sites in the structure's order.", "The gradients are those of the magnetic state, whose order, uneven filling of the orbitals or slight distortion can give a site a gradient or an asymmetry that the structure's symmetry forbids. Where it makes a site's atoms differ, the largest is given. An NQR line leaves out the hyperfine field of that order, which would split it.", "The remaining notes are on the crystal's structure and ground state.", "In our tests on oxides, the gap in r²SCAN with a U missed measured ones by 0.5 eV on average, and was about as often too wide as too narrow.", "r²SCAN+U can choose the wrong magnetic order, or give one to a crystal that really has none.", "With a U, an order of the d orbitals can distort a crystal far more than it really does."], "caution": "Some of these results are doubtful; see the notes after them.", "structure": {"cell": {"a": 8.294, "b": 8.377, "c": 8.427, "alpha": 119.57, "beta": 90.34, "gamma": 119.02}, "sites": [["Co", "1a", 0, 0, 0], ["Co", "1a", 0.4953, 0.9961, 0.4946], ["Mn", "1a", 0.1337, 0.7081, 0.8516], ["Mn", "1a", 0.6392, 0.7124, 0.3544], ["Mn", "1a", 0.8543, 0.2803, 0.1369], ["Fe", "1a", 0.3541, 0.2846, 0.6388], ["P", "1a", 0.0363, 0.7795, 0.5312], ["P", "1a", 0.2467, 0.4972, 0.0402], ["P", "1a", 0.4595, 0.2144, 0.2488], ["P", "1a", 0.5406, 0.7938, 0.7477], ["P", "1a", 0.7466, 0.4958, 0.9574], ["P", "1a", 0.9461, 0.1962, 0.4468], ["O", "1a", 0.0434, 0.8088, 0.7287], ["O", "1a", 0.0806, 0.318, 0.061], ["O", "1a", 0.1093, 0.1713, 0.4788], ["O", "1a", 0.1931, 0.6306, 0.0086], ["O", "1a", 0.2361, 0.9548, 0.5477], ["O", "1a", 0.2609, 0.053, 0.0924], ["O", "1a", 0.3028, 0.3683, 0.8803], ["O", "1a", 0.3775, 0.8186, 0.8031], ["O", "1a", 0.4092, 0.6722, 0.2404], ["O", "1a", 0.4506, 0.1733, 0.4087], ["O", "1a", 0.5104, 0.5791, 0.6942], ["O", "1a", 0.5108, 0.4475, 0.3291], ["O", "1a", 0.5612, 0.8282, 0.5805], ["O", "1a", 0.5868, 0.313, 0.7609], ["O", "1a", 0.6149, 0.1817, 0.1708], ["O", "1a", 0.6758, 0.6091, 0.1162], ["O", "1a", 0.7427, 0.9794, 0.911], ["O", "1a", 0.7439, 0.0059, 0.4201], ["O", "1a", 0.8206, 0.3809, 0.9986], ["O", "1a", 0.8801, 0.8158, 0.4941], ["O", "1a", 0.9104, 0.6848, 0.948], ["O", "1a", 0.9295, 0.1645, 0.2466], ["O", "1a", 0.969, 0.4044, 0.6036], ["O", "1a", 0.992, 0.5539, 0.3714]], "relaxed_in": "r²SCAN+U (U = 2.3 eV on Co, 1.7 eV on Mn and 2.5 eV on Fe)", "starting_structure": "a calculated one from the Alexandria database"}, "values": {"sites": {"Co1": {"Vzz_1e21_V_per_m2": -8.29, "asymmetry": 0.09, "Vzz_axis": "at 75° to its shortest bond (to O)", "isotope": "59Co", "quadrupole_coupling_size_MHz": 84.2, "highest_NQR_line_MHz": 18.0}, "Co2": {"Vzz_1e21_V_per_m2": -7.58, "asymmetry": 0.88, "Vzz_axis": "at 58° to its shortest bond (to O)", "isotope": "59Co", "quadrupole_coupling_size_MHz": 76.9, "highest_NQR_line_MHz": 15.1}, "Mn1": {"Vzz_1e21_V_per_m2": -8.88, "asymmetry": 0.51, "isotope": "55Mn", "quadrupole_coupling_size_MHz": 70.8, "highest_NQR_line_MHz": 20.3}, "Mn2": {"Vzz_1e21_V_per_m2": -1.9, "asymmetry": 0.7, "isotope": "55Mn", "quadrupole_coupling_size_MHz": 15.2, "highest_NQR_line_MHz": 4.22}, "Mn3": {"Vzz_1e21_V_per_m2": 2.19, "asymmetry": 0.41, "isotope": "55Mn", "quadrupole_coupling_size_MHz": 17.5, "highest_NQR_line_MHz": 5.08}, "Fe": {"Vzz_1e21_V_per_m2": 2.18, "asymmetry": 0.79}, "P1": {"Vzz_1e21_V_per_m2": 1.49, "asymmetry": 0.74}, "P2": {"Vzz_1e21_V_per_m2": 1.77, "asymmetry": 0.67}, "P3": {"Vzz_1e21_V_per_m2": 2.05, "asymmetry": 0.57}, "P4": {"Vzz_1e21_V_per_m2": 2.02, "asymmetry": 0.64}, "P5": {"Vzz_1e21_V_per_m2": 1.73, "asymmetry": 0.59}, "P6": {"Vzz_1e21_V_per_m2": -2.89, "asymmetry": 0.84}, "O1": {"Vzz_1e21_V_per_m2": 10.1, "asymmetry": 0.97, "isotope": "17O", "quadrupole_coupling_size_MHz": 6.28, "highest_NQR_line_MHz": 1.67}, "O2": {"Vzz_1e21_V_per_m2": -10.6, "asymmetry": 0.94, "isotope": "17O", "quadrupole_coupling_size_MHz": 6.57, "highest_NQR_line_MHz": 1.75}, "O3": {"Vzz_1e21_V_per_m2": 9.92, "asymmetry": 0.14, "isotope": "17O", "quadrupole_coupling_size_MHz": 6.14, "highest_NQR_line_MHz": 1.83}, "O4": {"Vzz_1e21_V_per_m2": 11.3, "asymmetry": 0.2, "isotope": "17O", "quadrupole_coupling_size_MHz": 7.02, "highest_NQR_line_MHz": 2.09}, "O5": {"Vzz_1e21_V_per_m2": 9.95, "asymmetry": 0.68, "isotope": "17O", "quadrupole_coupling_size_MHz": 6.16, "highest_NQR_line_MHz": 1.72}, "O6": {"Vzz_1e21_V_per_m2": 10.0, "asymmetry": 0.47, "isotope": "17O", "quadrupole_coupling_size_MHz": 6.19, "highest_NQR_line_MHz": 1.79}, "O7": {"Vzz_1e21_V_per_m2": 9.98, "asymmetry": 0.13, "isotope": "17O", "quadrupole_coupling_size_MHz": 6.18, "highest_NQR_line_MHz": 1.85}, "O8": {"Vzz_1e21_V_per_m2": 10.9, "asymmetry": 0.18, "isotope": "17O", "quadrupole_coupling_size_MHz": 6.72, "highest_NQR_line_MHz": 2.0}, "O9": {"Vzz_1e21_V_per_m2": -10.7, "asymmetry": 0.92, "isotope": "17O", "quadrupole_coupling_size_MHz": 6.6, "highest_NQR_line_MHz": 1.77}, "O10": {"Vzz_1e21_V_per_m2": 9.79, "asymmetry": 0.72, "isotope": "17O", "quadrupole_coupling_size_MHz": 6.06, "highest_NQR_line_MHz": 1.68}, "O11": {"Vzz_1e21_V_per_m2": 10.1, "asymmetry": 0.13, "isotope": "17O", "quadrupole_coupling_size_MHz": 6.25, "highest_NQR_line_MHz": 1.87}, "O12": {"Vzz_1e21_V_per_m2": 12.5, "asymmetry": 0.23, "isotope": "17O", "quadrupole_coupling_size_MHz": 7.71, "highest_NQR_line_MHz": 2.29}, "O13": {"Vzz_1e21_V_per_m2": -10.6, "asymmetry": 0.88, "isotope": "17O", "quadrupole_coupling_size_MHz": 6.59, "highest_NQR_line_MHz": 1.78}, "O14": {"Vzz_1e21_V_per_m2": 9.95, "asymmetry": 0.69, "isotope": "17O", "quadrupole_coupling_size_MHz": 6.16, "highest_NQR_line_MHz": 1.72}, "O15": {"Vzz_1e21_V_per_m2": 12.5, "asymmetry": 0.23, "isotope": "17O", "quadrupole_coupling_size_MHz": 7.73, "highest_NQR_line_MHz": 2.3}, "O16": {"Vzz_1e21_V_per_m2": 12.7, "asymmetry": 0.2, "isotope": "17O", "quadrupole_coupling_size_MHz": 7.85, "highest_NQR_line_MHz": 2.34}, "O17": {"Vzz_1e21_V_per_m2": -10.6, "asymmetry": 0.91, "isotope": "17O", "quadrupole_coupling_size_MHz": 6.57, "highest_NQR_line_MHz": 1.76}, "O18": {"Vzz_1e21_V_per_m2": -10.5, "asymmetry": 0.87, "isotope": "17O", "quadrupole_coupling_size_MHz": 6.5, "highest_NQR_line_MHz": 1.76}, "O19": {"Vzz_1e21_V_per_m2": 12.3, "asymmetry": 0.26, "isotope": "17O", "quadrupole_coupling_size_MHz": 7.61, "highest_NQR_line_MHz": 2.25}, "O20": {"Vzz_1e21_V_per_m2": 12.3, "asymmetry": 0.26, "isotope": "17O", "quadrupole_coupling_size_MHz": 7.64, "highest_NQR_line_MHz": 2.26}, "O21": {"Vzz_1e21_V_per_m2": 9.87, "asymmetry": 0.95, "isotope": "17O", "quadrupole_coupling_size_MHz": 6.11, "highest_NQR_line_MHz": 1.63}, "O22": {"Vzz_1e21_V_per_m2": -10.5, "asymmetry": 0.89, "isotope": "17O", "quadrupole_coupling_size_MHz": 6.51, "highest_NQR_line_MHz": 1.75}, "O23": {"Vzz_1e21_V_per_m2": 9.21, "asymmetry": 0.18, "isotope": "17O", "quadrupole_coupling_size_MHz": 5.7, "highest_NQR_line_MHz": 1.7}, "O24": {"Vzz_1e21_V_per_m2": 12.8, "asymmetry": 0.21, "isotope": "17O", "quadrupole_coupling_size_MHz": 7.93, "highest_NQR_line_MHz": 2.36}}}, "ground_state": {"method": "r²SCAN+U", "program": "dft", "energy_above_hull_meV_per_atom": 26, "magnetic_order": "ferrimagnetic", "kind_of_order_is_decided_in_this_method": false}, "notes_on_the_results": {"notes": ["By Löwdin's projections, Co1's d orbitals hold 7.18 electrons, and dxy + dx²−y² − (dxz + dyz)/2 − dz² is −0.27, with z along the axis of Vzz; Co2's d orbitals hold 7.18 electrons, and dxy + dx²−y² − (dxz + dyz)/2 − dz² is −0.23, with z along the axis of Vzz. These counts move charge from anions to cations, so they compare only between sites with like neighbours, and to about 0.03 electron. A positive imbalance makes Vzz more positive, but uneven p orbitals, which aren't counted, often outweigh it.", "Where the asymmetry is near 1, Vzz's sign and axis say little.", "The remaining notes are on the crystal's structure and ground state.", "The crystal's relaxation began in space group R3 with 36 atoms in the primitive cell, and didn't keep that symmetry.", "The magnetic order is undecided, since the lowest states are too close to rank with confidence.", "The electrons with a U may settle in several states, and this is the lowest that a search found in this cell."]}, "run_times": {"this_property": ["r²SCAN+U single point with electric field gradients (36 atoms, 120 k-points, spin-polarised): 4.3 min on 16 vCPUs (Intel Xeon).", "r²SCAN+U single point (36 atoms, 120 k-points, spin-polarised): 3.5 min on 16 vCPUs (AMD EPYC).", "Together these used 2.1 vCPU-hours."]}}